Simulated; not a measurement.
{"formula": "AuSn2", "space_group": "Pbca", "property": "core-level shift in X-ray photoemission", "of": {"line": "Au 4f", "reference": "gold, in space group 225"}, "method": {"name": "r²SCAN without spin–orbit coupling, with a core electron lifted to the Fermi level on one atom in a supercell of 48 atoms, and the valence electrons relaxed (ΔSCF). Our own script subtracts the reference crystal's result", "program": "VASP 6.6.1", "known_error": "In our tests on 43 lines of metals it missed the measured shifts by 0.3 eV on average, and Pd's and Pt's in intermetallics were about 0.6 too high."}, "notes": ["A positive shift is a higher binding energy than the reference's. The initial-state part is from the level's depth in the ground state, and the screening part is positive where the hole is screened less well than in the reference. Satellites, vibrations and surfaces are left out.", "The level's depth is from the crystal's own cell, and the screening part from two runs of the supercell with the same settings, with the hole and without. There the hole's atom is a species of its own, and the others may have softer PAW files.", "The reference was calculated at its measured structure.", "The remaining notes are on the crystal's structure and ground state.", "r²SCAN puts grey tin, the reference for Sn, about 0.1 eV per atom too far below white tin, the metal (against the real difference in Mehl et al., arXiv:2010.07168). So a metal's formation energy can be about 0.1 eV too high for each Sn atom, as our fit to measured intermetallics also finds, with a wide scatter. That changes its energy above the hull only where elemental Sn is a competing phase."], "structure": {"cell": {"a": 6.95, "b": 7.069, "c": 12.042}, "sites": [["Au", "8c", 0.0105, 0.1179, 0.1188], ["Sn", "8c", 0.1283, 0.0179, 0.6732], ["Sn", "8c", 0.1452, 0.259, 0.412]], "relaxed_in": "r²SCAN", "starting_structure": "a measured one from the Crystallography Open Database"}, "values": {"binding_energy_from_the_fermi_level_eV": 84.99, "binding_energy_shift_eV": 0.99, "initial_state_part_eV": 1.02, "screening_part_eV": -0.03, "counted_from": "the Fermi level", "reference_counted_from": "the Fermi level"}, "ground_state": {"method": "r²SCAN", "program": "our DFT code", "energy_above_hull_meV_per_atom": 8, "magnetic_order": "none"}, "run_times": {"this_property": ["VASP, r²SCAN ground state with its core levels, 2 runs: 14 s (1 atom, 23×23×23 k-mesh) and 18 min (24 atoms, 150 k-points) on 16 vCPUs.", "VASP, r²SCAN ΔSCF core-level binding energy from a ground state and a core-hole run, 2 runs: 2.1 min (27 atoms, 4×4×4 k-mesh) and 20 min (48 atoms, 32 k-points) on 16 vCPUs.", "Together these used 11 vCPU-hours.", "Its runs, timed or not, include those on its reference."]}}